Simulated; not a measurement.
{"formula": "Cd2TiO4", "space_group": "Fd-3m", "property": "effective masses", "method": {"name": "r²SCAN without spin–orbit coupling or phonons, as the bare bands' conductivity masses, averaged over each edge's carriers at 300 K", "program": "The DFT code and BoltzTraP2 26.3.1", "known_error": "In our tests against HSE06 with spin–orbit coupling, r²SCAN's mean masses were 8% off for the electrons of 12 semiconductors and 13% off for the holes of nine, which were mostly too light."}, "notes": ["The distance to the next band is the least at one k-point, among the states within 0.1 eV of the edge.", "The remaining notes are on the crystal's structure and ground state.", "The gap in r²SCAN is typically 20 to 30% too narrow, by our tests."], "structure": {"origin_choice": 2, "cell": {"a": 8.991}, "sites": [["Cd", "16c", 0, 0, 0], ["Ti", "8b", 0.375, 0.375, 0.375], ["O", "32e", 0.2567, 0.2567, 0.2567]], "relaxed_in": "r²SCAN", "starting_structure": "a calculated one, made by putting other elements into a structure from the Materials Project or the Crystallography Open Database and relaxing it with the learned potential PET-OMat"}, "values": {"electron_mass_mₑ": 0.67, "electron_density_of_states_mass_mₑ": 0.65, "effective_density_of_conduction_states_at_300_K_per_cm3": 1.3e+19, "conduction_bottom_at": "Γ", "distance_to_the_next_conduction_band_eV": 1.24, "hole_mass_mₑ": 1.7, "hole_density_of_states_mass_mₑ": 3.3, "effective_density_of_valence_states_at_300_K_per_cm3": 1.5e+20, "valence_top_at": "Γ", "distance_to_the_next_valence_band_eV": 0.0}, "ground_state": {"method": "r²SCAN", "program": "dft", "energy_above_hull_meV_per_atom": 49, "magnetic_order": "none"}, "notes_on_the_results": {"notes": ["Three bands meet at the valence top, to within 5 meV."]}, "run_times": {"this_property": ["r²SCAN single point with band energies, 3 runs (14 atoms, 4×4×4 k-mesh): from 6 s (bands at 24 k-points) to 13 s (bands at 70 k-points) on 4 vCPUs (Intel Xeon), summing to 27 s.", "r²SCAN single point with band energies, 2 runs (14 atoms, 4×4×4 k-mesh, bands at 320 k-points): 10 to 14 s each on 16 vCPUs (Intel Xeon).", "BoltzTraP2, band interpolation and Boltzmann transport (14 atoms, 4 bands, 90 irreducible k-points): 6 s on 4 vCPUs (Intel Xeon).", "Together these used 8.6 vCPU-minutes."]}}